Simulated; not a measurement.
{"stack_from_the_bottom_up": "Mo(110) | Al-terminated Al2Ti(001)", "subject": "The electrical resistance and the adhesion of a clean, sharp join of two conductors, as at the floor of a via in a chip's wiring.", "series": ["Sharp joins with Mo(110) (what changes is the other conductor, and with it the match of the lattices)", "Sharp joins with Al-terminated Al2Ti(001) (what changes is the other conductor, and with it the match of the lattices)"], "method": {"structure": "Plane-wave PAW r²SCAN in our DFT code, at 0 K, with a smooth cutoff centred on 450 eV and no spin–orbit coupling. The slab has 130 atoms and 96 Å², with vacuum beyond it and a dipole correction. Its crystals share one plane lattice, at which each bulk was relaxed along the normal. Each lead's outer planes keep that bulk's spacing, and the upper ones move as one block. The rest was relaxed with 8 k-points in the plane and 0.2 eV of Gaussian smearing, without spin.", "search": "The learned potentials PET-MAD-XS and PET-MAD proposed forms, in 360 relaxations and short anneals. Those varied each crystal's translation and twin, and the number of each lead's atoms at its face (by whole formula units), which come from or go to its bulk. 2 of 2 independent searches ended within 0.01 J/m² of PET-MAD's lowest. r²SCAN relaxed 6 forms, and the lowest that kept both leads' crystals whole is given. The faces, their terminations and orientation, and the repeat were chosen, and not searched. The interfaces were kept sharp, so mixing and reaction weren't tried.", "resistance": "Landauer transmission at zero bias between two semi-infinite perfect crystals, from plane-wave PAW DFT in our DFT code, in r²SCAN, PBEsol and LAK (the meta-GGA of Lebeda, Aschebrock and Kümmel), all on one structure. The junction's potential comes from a slab of 272 atoms, with about 15 Å or more of each crystal, k-points that span 38 Å or more, a Gaussian smearing of 0.1 eV and no search for lower electronic states. Each crystal's potential comes from a bulk run of its own. The plane waves fade out smoothly around 450 eV in r²SCAN, 330 eV in PBEsol and 570 eV in LAK. The conductance per area, G, is averaged over the electrons' energies at 300 K, with the atoms at rest, and is summed over 50 inequivalent k-points in r²SCAN, on a fixed mesh of 16×6. With G₁ and G₂ the perfect crystals' ballistic conductances, the specific resistance is 1/G − (1/G₁ + 1/G₂)/2, a formula that takes the arriving electrons' directions to be randomised. 1 fΩ m² is 10⁻¹⁵ Ω m².", "adhesion": "The work of adhesion parts two materials. A bare lead is left with a perfect, pure face, for which any atoms come from or go to its bulk. Each half keeps the stack's plane lattice, and was shaken and relaxed by r²SCAN, with no search for reconstructions. The energies are single points with 18 k-points and 0.15 eV of smearing, extrapolated to none, each with a search for lower electronic states, which tries other magnetic orders in r²SCAN only. PBEsol and RPBE use r²SCAN's structures, scaled evenly to their own mean volume of the two leads."}, "checks_and_errors": {"resistance": "This method missed its lab check. On sharp joins of 27 pairs of elemental metals, the main method differed from the resistances measured in cold, mostly sputtered multilayers by a factor of 1.8 on average, with 16 too high, and several off by over threefold. A magnet counted by a quarter of the sum of its two spins' resistances. Without the 4 pairs that mix most in those samples the mean factor was 1.6. Where two pairs' measurements differ by over 75%, it ordered them rightly 83% of the time. Through a layer of h-BN it was many orders of magnitude under the one measurement, whose transferred sheet may not have been in clean contact. We found no usable measurement for a conducting liner, a residue or a compound's join. As a second code, SIESTA with TBtrans repeated 88 of our smaller junctions in PBEsol, on the same structures and by the same formula. Of those, 53 had a liner or residue, and 81 were drawn at random. It gave no result on 2 more. It hadn't finished 2 more. Our DFT code's whole resistance differed from SIESTA's by a median 1.9%, and by at most 17%.", "adhesion": "Works of adhesion missed our lab check, on 12 similar pairs, nearly all with Cu. Clean cells at 0 K differed from the measurements, most of which were made hot, by 99% of their size on average (10 too high).", "our_tests_of_these_stacks": "In 12 stacks, longer leads with refined k-points moved the resistance by under 4%, but by 9% through graphene. In eight, denser k-points moved the work by under 1%. Relaxing 4 Å more of each lead moved the work by up to 3%, and the resistance by up to 4% in six joins and by 5, 9 and 21% through three crystalline films. In 12 joins drawn at random, a search of twice the effort from another seed found a form over 0.01 J/m² lower once, by 0.02 J/m². Another orientation can change both values far more. ", "limits": "A real join is often rough, mixed or contaminated. A small repeat has no widely spaced misfit dislocations, and fixes the crystals' orientation and strain."}, "layers_in_r²SCAN": {"lower Mo": {"crystal": "bcc", "surface_cells": 14, "principal_strains_in_the_plane_percent": [0.4, -2.3], "strain_along_the_normal_percent": 1.1}, "upper Al2Ti": {"crystal": "space group Cmmm", "axes_of_its_indices_A": [3.9, 12.1, 4.0], "surface_cells": 4, "principal_strains_in_the_plane_percent": [2.4, -0.4], "strain_along_the_normal_percent": -0.7, "least_angle_between_its_closest_rows_and_those_of_the_crystal_below_deg": 5}, "atoms_added_to_the_lower_and_the_upper_lead's_perfect_face": [0, 0]}, "resistance": {"by_method": {"r²SCAN": {"specific_resistance_fOhm_m2": 3.76, "conductance_per_fOhm_m2": 0.1756, "perfect_crystal's_ballistic_conductance_per_fOhm_m2": {"lower Mo": 1.16, "upper Al2Ti": 0.333}, "percent_of_channels_reflected": {"lower Mo": 84.9, "upper Al2Ti": 47.2}, "percent_that_must_reflect_for_want_of_a_channel_at_the_same_wavevector_of_this_cell": {"lower Mo": 72.0, "upper Al2Ti": 3.0}, "change_in_the_resistance_on_every_other_k_point_percent": 4.1}, "PBEsol": {"specific_resistance_fOhm_m2": 3.67, "conductance_per_fOhm_m2": 0.1794, "perfect_crystal's_ballistic_conductance_per_fOhm_m2": {"lower Mo": 1.21, "upper Al2Ti": 0.336}, "percent_of_channels_reflected": {"lower Mo": 85.2, "upper Al2Ti": 46.7}, "percent_that_must_reflect_for_want_of_a_channel_at_the_same_wavevector_of_this_cell": {"lower Mo": 73.0, "upper Al2Ti": 3.0}, "change_in_the_resistance_on_every_other_k_point_percent": -0.2}, "LAK": {"specific_resistance_fOhm_m2": 3.81, "conductance_per_fOhm_m2": 0.1739, "perfect_crystal's_ballistic_conductance_per_fOhm_m2": {"lower Mo": 1.13, "upper Al2Ti": 0.335}, "percent_of_channels_reflected": {"lower Mo": 84.6, "upper Al2Ti": 48.1}, "percent_that_must_reflect_for_want_of_a_channel_at_the_same_wavevector_of_this_cell": {"lower Mo": 72.0, "upper Al2Ti": 5.0}, "change_in_the_resistance_on_every_other_k_point_percent": 5.1}}, "range_across_methods_as_percent_of_their_mean": 3.7, "what_it_adds_to_a_via_of_10_by_10_nm_in_r²SCAN_ohm": 37.6, "specific_resistance_if_the_join_scattered_every_electron_at_random_from_r²SCAN's_leads_fOhm_m2": 1.93}, "adhesion": {"lower Mo | upper Al2Ti": {"work_of_adhesion_J_m2": {"r²SCAN": 3.76, "PBEsol": 3.87, "RPBE": 3.26}, "work_functions_of_the_parted_faces_in_r²SCAN_eV": {"lower half": 4.61, "upper half": 4.1}}}, "with_copper_for_comparison": {"Cu(111) | Mo(110)": {"specific_resistance_fOhm_m2": {"r²SCAN": 1.46, "PBEsol": 1.39, "LAK": 1.53}, "work_of_adhesion_J_m2": {"r²SCAN": 3.58, "PBEsol": 3.82, "RPBE": 2.85}}, "Cu(111) | Al-terminated Al2Ti(001)": {"specific_resistance_fOhm_m2": {"r²SCAN": 4.35, "PBEsol": 4.26, "LAK": 4.42}, "work_of_adhesion_J_m2": {"r²SCAN": 2.95, "PBEsol": 3.07, "RPBE": 2.35}}}, "bonds_and_charges_in_r²SCAN": {"lower Mo | upper Al2Ti": {"spacing_of_the_two_first_layers_A": 2.24, "their_ranges_of_heights_A": [0.23, 0.15], "pairs_of_the_two_materials": {"Mo-Al": {"shortest_A": 2.55, "within_3.19_A": {"per_nm2": 38.4, "mean_A": 2.82}}}, "atoms_at_the_interface": {"lower Mo": {"Mo": {"atoms": 14, "mean_bader_charge_e": -0.34, "mean_hirshfeld_moment_muB": 0.0}}, "upper Al2Ti": {"Al": {"atoms": 12, "mean_bader_charge_e": 0.16, "mean_hirshfeld_moment_muB": 0.0}}}}, "the leads' deeper relaxed planes": {"lower Mo": {"Mo": {"atoms": 28, "mean_bader_charge_e": 0.02, "mean_hirshfeld_moment_muB": 0.0}}, "upper Al2Ti": {"Ti": {"atoms": 8, "mean_bader_charge_e": 0.83, "mean_hirshfeld_moment_muB": -0.02}, "Al": {"atoms": 16, "mean_bader_charge_e": -0.43, "mean_hirshfeld_moment_muB": 0.0}}}, "net_bader_charge_e_per_nm2": {"lower Mo": -4.6, "upper Al2Ti": 4.6}}, "structure": {"about": "The relaxed slab. Its first 28 atoms and its next 24 are perfect crystal, which the lower and the upper lead continue.", "cell_A": [[6.3241, 0.0, 0.0], [1.5475, 15.2439, 0.0], [0.0, 0.0, 33.0]], "atoms_A": [["Mo", 0.0, 0.0, 8.752], ["Mo", 1.576, 2.178, 8.752], ["Mo", 3.152, 4.355, 8.752], ["Mo", 4.729, 6.533, 8.752], ["Mo", 6.305, 8.711, 8.752], ["Mo", 1.557, 10.888, 8.752], ["Mo", 3.133, 13.066, 8.752], ["Mo", 3.162, 0.0, 8.752], ["Mo", 4.738, 2.178, 8.752], ["Mo", 6.315, 4.355, 8.752], ["Mo", 1.567, 6.533, 8.752], ["Mo", 3.143, 8.711, 8.752], ["Mo", 4.719, 10.888, 8.752], ["Mo", 6.295, 13.066, 8.752], ["Mo", 1.581, 0.0, 6.5], ["Mo", 3.157, 2.178, 6.5], ["Mo", 4.733, 4.355, 6.5], ["Mo", 6.31, 6.533, 6.5], ["Mo", 1.562, 8.711, 6.5], ["Mo", 3.138, 10.888, 6.5], ["Mo", 4.714, 13.066, 6.5], ["Mo", 4.743, 0.0, 6.5], ["Mo", 6.319, 2.178, 6.5], ["Mo", 1.571, 4.355, 6.5], ["Mo", 3.148, 6.533, 6.5], ["Mo", 4.724, 8.711, 6.5], ["Mo", 6.3, 10.888, 6.5], ["Mo", 1.552, 13.066, 6.5], ["Ti", 4.474, 2.341, 23.759], ["Ti", 3.279, 6.151, 23.759], ["Ti", 2.085, 9.962, 23.759], ["Ti", 7.215, 13.773, 23.759], ["Ti", 0.895, 1.161, 23.759], ["Ti", 6.025, 4.972, 23.759], ["Ti", 4.83, 8.783, 23.759], ["Ti", 3.636, 12.594, 23.759], ["Al", 4.829, 15.089, 23.759], ["Al", 2.087, 3.656, 23.759], ["Al", 0.893, 7.467, 23.759], ["Al", 6.023, 11.278, 23.759], ["Al", 2.684, 1.751, 25.741], ["Al", 1.49, 5.562, 25.741], ["Al", 6.62, 9.373, 25.741], ["Al", 5.426, 13.184, 25.741], ["Al", 6.431, 2.997, 25.741], ["Al", 5.237, 6.808, 25.741], ["Al", 4.043, 10.619, 25.741], ["Al", 2.849, 14.43, 25.741], ["Al", 5.261, 0.505, 25.741], ["Al", 4.067, 4.316, 25.741], ["Al", 2.873, 8.127, 25.741], ["Al", 1.678, 11.938, 25.741], ["Mo", 1.542, 0.031, 15.43], ["Mo", 3.324, 2.195, 15.435], ["Mo", 4.906, 4.358, 15.428], ["Mo", 6.401, 6.533, 15.454], ["Mo", 1.567, 8.7, 15.457], ["Mo", 3.014, 10.885, 15.438], ["Mo", 4.523, 13.07, 15.481], ["Mo", 6.19, 15.221, 15.41], ["Mo", 6.414, 2.146, 15.432], ["Mo", 1.676, 4.284, 15.518], ["Mo", 3.199, 6.483, 15.627], ["Mo", 4.736, 8.713, 15.64], ["Mo", 6.225, 10.936, 15.568], ["Mo", 1.426, 13.117, 15.529], ["Mo", 3.139, -0.006, 13.216], ["Mo", 4.767, 2.182, 13.207], ["Mo", 6.368, 4.361, 13.228], ["Mo", 1.614, 6.522, 13.27], ["Mo", 3.152, 8.691, 13.289], ["Mo", 4.689, 10.876, 13.282], ["Mo", 6.253, 13.052, 13.254], ["Mo", 6.303, -0.01, 13.215], ["Mo", 1.602, 2.181, 13.221], ["Mo", 3.197, 4.369, 13.254], ["Mo", 4.751, 6.55, 13.284], ["Mo", 6.287, 8.724, 13.287], ["Mo", 1.508, 10.893, 13.261], ["Mo", 3.083, 13.06, 13.239], ["Mo", 4.734, -0.009, 10.987], ["Mo", 6.329, 2.178, 10.989], ["Mo", 1.588, 4.363, 11.002], ["Mo", 3.158, 6.539, 11.014], ["Mo", 4.723, 8.711, 11.021], ["Mo", 6.287, 10.881, 11.014], ["Mo", 1.537, 13.058, 11.0], ["Mo", 1.574, -0.004, 10.989], ["Mo", 3.171, 2.185, 10.989], ["Mo", 4.751, 4.37, 11.002], ["Mo", 6.32, 6.544, 11.013], ["Mo", 1.562, 8.709, 11.02], ["Mo", 3.124, 10.877, 11.016], ["Mo", 4.698, 13.053, 11.002], ["Al", 2.177, 1.669, 17.645], ["Al", 1.371, 5.814, 17.73], ["Al", 6.597, 9.201, 17.726], ["Al", 5.821, 13.257, 17.68], ["Al", 6.291, 3.371, 17.765], ["Al", 5.068, 6.692, 17.752], ["Al", 4.336, 10.739, 17.721], ["Al", 3.004, 14.123, 17.794], ["Al", 5.646, 0.621, 17.715], ["Al", 3.611, 4.24, 17.685], ["Al", 2.901, 8.295, 17.775], ["Al", 1.732, 11.651, 17.78], ["Ti", 4.408, 2.388, 19.761], ["Ti", 3.238, 6.185, 19.826], ["Ti", 2.15, 9.931, 19.873], ["Ti", 7.349, 13.756, 19.818], ["Ti", 0.863, 1.142, 19.883], ["Ti", 5.906, 5.032, 19.868], ["Ti", 4.8, 8.775, 19.831], ["Ti", 3.728, 12.527, 19.844], ["Al", 4.882, 15.076, 19.724], ["Al", 1.96, 3.678, 19.747], ["Al", 0.859, 7.486, 19.825], ["Al", 6.119, 11.257, 19.741], ["Al", 2.683, 1.76, 21.768], ["Al", 1.466, 5.559, 21.784], ["Al", 6.618, 9.38, 21.787], ["Al", 5.474, 13.183, 21.771], ["Al", 6.394, 3.008, 21.794], ["Al", 5.22, 6.823, 21.812], ["Al", 4.074, 10.61, 21.811], ["Al", 2.887, 14.418, 21.797], ["Al", 5.249, 0.505, 21.779], ["Al", 4.022, 4.315, 21.79], ["Al", 2.859, 8.119, 21.813], ["Al", 1.712, 11.929, 21.805]]}, "run_times": ["r²SCAN relaxation of a bulk crystal, in our DFT code (1 atoms): 4 s on 8 vCPUs (AMD EPYC).", "r²SCAN relaxation of a bulk crystal, in our DFT code (6 atoms): 13 s on 16 vCPUs (AMD EPYC).", "r²SCAN relaxation of the bulk crystals on their common plane lattice, in our DFT code (6 atoms): 99 s on 16 vCPUs (Intel Xeon).", "search for the stack's forms with the learned potentials PET-MAD-XS and PET-MAD, 2 runs (130 atoms): 588 to 641 s each on 16 vCPUs (AMD EPYC).", "r²SCAN relaxation of the stack, in our DFT code, 6 runs (128 to 133 atoms): 284 to 2,664 s each on 16 vCPUs (AMD EPYC, Intel Xeon).", "r²SCAN single point of a strained bulk crystal, in our DFT code, 2 runs (1 to 6 atoms): 37 to 62 s each on 16 vCPUs (Intel Xeon).", "r²SCAN single point, in our DFT code (130 atoms): 106 s on one H100.", "r²SCAN relaxation of one of the parted halves, in our DFT code, 2 runs (60 to 70 atoms): 104 to 149 s each on 16 vCPUs (AMD EPYC, Intel Xeon).", "r²SCAN single point, in our DFT code, 2 runs (60 to 70 atoms): 1,170 to 2,422 s each on 16 vCPUs (AMD EPYC 9R45, Intel Xeon).", "PBEsol relaxation of a bulk crystal, in our DFT code (1 atoms): 6 s on 8 vCPUs (AMD EPYC).", "PBEsol relaxation of a bulk crystal, in our DFT code (6 atoms): 18 s on 16 vCPUs (AMD EPYC).", "PBEsol single point, in our DFT code, 2 runs (60 to 70 atoms): 143 to 1,205 s each on 16 vCPUs (AMD EPYC, Intel Xeon).", "RPBE relaxation of a bulk crystal, in our DFT code (1 atoms): 6 s on 8 vCPUs (AMD EPYC).", "RPBE relaxation of a bulk crystal, in our DFT code (6 atoms): 21 s on 16 vCPUs (AMD EPYC).", "RPBE single point, in our DFT code, 2 runs (60 to 70 atoms): 283 to 421 s each on 16 vCPUs (AMD EPYC, Intel Xeon).", "PBEsol single point, in our DFT code (130 atoms): 29 s on one H100.", "RPBE single point, in our DFT code (130 atoms): 27 s on one H100.", "r²SCAN transmission in our DFT code (272 atoms): 141 s on one H100.", "PBEsol transmission in our DFT code (272 atoms): 128 s on one H100.", "LAK transmission in our DFT code (272 atoms): 197 s on one H100."]}